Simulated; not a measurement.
{"formula": "Ni8Pt2Zn", "space_group": "C2/m", "property": "magnetic ground state among collinear orders", "method": {"name": "r²SCAN", "program": "dft", "known_error": "On metals of V to Ni other than oxides and halides in our tests, it told rightly whether a magnet has a net moment or is an antiferromagnet in 82 of 96, made strong magnets' net moments 14% too large on average, and gave moments to 13 of 22 that have no magnetic order. Its competing phases and elements may have used any of our builds. Put on one zero, their energies agreed within 0.13 meV per atom in nine of ten, but about one magnetic run in fifty ended in another state."}, "notes": ["The moments are spins alone, and a site's is that within a sphere whose radius is about 0.4 of its atom's shortest bond.", "A label such as Ni1 counts that element's sites, in the structure's order.", "The values with spin–orbit coupling rest on a further run, with no atom moved and the spins started along c. All the others leave it out.", "Moments that are too large can reverse the polarisation's sign, as they do in iron.", "In our tests r²SCAN made most magnetic metals' net moments too large, a few by over half. A weak moment can be several times too large, and even a large one may not be real."], "caution": "Some of these results are doubtful; see the notes after them.", "values": {"magnetic_order": "ferromagnetic", "kind_of_order_is_decided_in_this_method": true, "net_moment_μB_per_formula_unit": 5.82, "magnetisation_T": 0.53, "site_moments_μB": {"Ni1": 0.77, "Ni2": 0.75, "Ni3": 0.66, "Ni4": 0.73, "Pt": 0.3, "Zn": -0.04}, "spin_polarisation_at_fermi_level_percent": -65, "with_spin_orbit": {"sizes_of_spin_moments_μB": {"Ni": {"from": 0.65, "to": 0.76}, "Pt": 0.29}, "net_spin_moment_μB_per_formula_unit": 5.74}, "without_it_on_the_same_k_points": {"sizes_of_spin_moments_μB": {"Ni": {"from": 0.66, "to": 0.78}, "Pt": 0.3}, "net_spin_moment_μB_per_formula_unit": 5.84}, "list_of_orders": [{"order": "parallel spins", "energy_meV_per_magnetic_atom": 0}, {"order": "spins opposed in none of the Ni1–Ni1 pairs at 2.44 Å, none of the Ni3–Ni4 pairs at 2.48 Å and all of the Ni2–Ni2 pairs at 2.62 Å (0.1 μB on Pt)", "energy_meV_per_magnetic_atom": 32}, {"order": "spins opposed in none of the Ni1–Ni1 pairs at 2.44 Å, all of the Ni3–Ni4 pairs at 2.48 Å, none of the Ni2–Pt pairs at 2.50 Å and none of the Ni2–Ni2 pairs at 2.62 Å (0.2 μB on Pt)", "energy_meV_per_magnetic_atom": 38}, {"order": "spins opposed in all of the Ni1–Ni1 pairs at 2.44 Å, none of the Ni3–Ni4 pairs at 2.48 Å and none of the Ni2–Ni2 pairs at 2.62 Å (0.1 μB on Pt)", "energy_meV_per_magnetic_atom": 39}]}, "structure": {"cell": {"a": 12.955, "b": 3.62, "c": 5.712, "beta": 106.12}, "sites": [["Ni", "4i", 0.0862, 0, 0.4525], ["Ni", "4i", 0.1768, 0, 0.9102], ["Ni", "4i", 0.3669, 0, 0.8238], ["Ni", "4i", 0.458, 0, 0.2746], ["Pt", "4i", 0.2764, 0, 0.353], ["Zn", "2a", 0, 0, 0]], "relaxed_in": "r²SCAN", "starting_structure": "a calculated one from the Alexandria database"}, "ground_state": {"method": "r²SCAN", "program": "dft", "energy_above_hull_meV_per_atom": 62}, "notes_on_the_results": {"notes": ["By their coarse meshes of k-points, the list's energies can be several meV off.", "The polarisation is averaged over about 0.1 eV, and is negative since it favours the minority spin.", "This is the lowest state found from 47 collinear starts. The list's distances and energies, per Ni, are from rougher runs with fewer k-points, on the structure relaxed from parallel spins. With the two compared states relaxed and with the full k-points, the best other state lies 31 meV per Ni higher. The list leaves out further states, from +39 up."]}}